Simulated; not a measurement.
{"material": "amorphous SiO₂/largely crystalline HfO₂ with an oxide layer of 75% Ta and 25% Ce", "family": "dipole layers between amorphous silica and largely crystalline hafnia", "design": {"dopant": "Ce", "codopant": "Ta", "share": 75}, "added_cations_1e14_per_cm2": {"Ce": 1.81, "Ta": 5.44}, "method": "Learned potentials made this structure. NEP89 quenched the two films, and PET-MAD relaxed them, and then, with every mass set to 25 u, melted the middle of the stack at 5000 K, held it at 3200 K for 4.5 ps, cooled it to 1400 K in 9 ps and then to 100 K, and relaxed it. r²SCAN at 500 eV (PAW, Γ point, dipole correction) then relaxed it for up to 12 steps, towards 0.12 eV/Å. Atoms tagged 0 stayed where the potentials put them, and those tagged 2 moved as one body. The undoped stacks' and crystalline oxides' values were calculated beforehand in the DFT code, with the same PAW files. A threshold shift is the vacuum step of a blank, which is the same stack with a layer of HfO₂, less this stack's.", "check_against_measurements": "This method missed its check: for six elements, differences between mean shifts were 0.32 V off, where 0.25 was allowed and predicting no change gives 0.44. That supports a large change's direction, and not its size. The other quantities are unchecked. No measured shift was compared for Ce.", "limits": "There is no silicon channel, gate metal or fixed charge, and the layer was put at the interface by hand. The potentials have no explicit long-range electrostatics. PET-MAD's energies favour large dipoles more than r²SCAN's do, so it probably exaggerates differences between layers. The slab's free faces can set its gap. The melt's height is fixed by an assumed volume for each oxide, which the added thickness mostly repeats.", "note": "This is one small glass. Its step scatters from glass to glass by 0.6 to 1.2 V, depending on the layer, so only the mean of many is a prediction. A state's shares are as the DFT code divides it among the atoms, and another division would give other shares.", "zero_of_the_shifts": "The blank only adds HfO₂ to HfO₂, which should shift nothing, yet its vacuum step lies 0.26 ± 0.05 V from that of the stack with no layer, for an unknown cause. So the zero of these shifts is unsure by about that much, and those from the blank were mostly more negative than the measured ones.", "threshold_shift_of_all_cells_V": {"mean": -0.377, "standard_error": 0.063, "cells": 125, "mean_from_the_stack_with_no_layer": -0.113}, "r2SCAN": {"vacuum_step_hafnia_less_silica_eV": -0.708, "slab_gap_eV": 0.862, "highest_filled_state_shares": {"O": 0.95, "Si": 0.0, "Hf": 0.04, "Ta": 0.01, "Ce": 0.0}, "lowest_empty_state_shares": {"O": 0.03, "Si": 0.0, "Hf": 0.0, "Ta": 0.0, "Ce": 0.96}, "threshold_shift_V": -0.837, "largest_force_left_eV_per_angstrom": 0.428, "dopants": {"Ce": {"effective_coordination_number": 3.63, "oxygen_bond_angstrom": 2.139, "share_of_its_oxygens_on_Si": 0.5, "share_of_its_oxygens_on_Hf": 0.12}, "Ta": {"effective_coordination_number": 4.81, "oxygen_bond_angstrom": 1.926, "share_of_its_oxygens_on_Si": 0.29, "share_of_its_oxygens_on_Hf": 0.38}}, "Si_O_Si_bridges": 43, "oxygens_on_one_Si": 10, "O_O_bonds": 0}, "structure_from_the_learned_potentials": {"cell_angstrom": [10.5, 10.5, 30.0], "elements": "O Si Si Si O O O Si O O O O O O O Si O O Si Si O O Si O O Si O O Si O Si O Si O Si O O O Si O O O O O Si Si O O O Si O O O O Si O O Si O O O O O Si O Si O Si Si Si O O O O O Hf O Hf O O Hf Hf Hf Hf Hf O O O Hf O O O O Hf O Hf O O O O O O O O O O O O O Hf O Hf Hf O Hf Hf O O O O Hf Hf O O O Hf O O Hf O Hf Hf Hf O O O Hf O O O O Hf O O O Ta O Ta O O O O O O O O O O Ce O Ce Ta O O Ta O O O Ta Ta O", "tags": "111010100110101011000100100011101000011111101111011010101000010100111010111121111111212121222221221212221222122122211111211122211122221122122121111111111111111111111111111", "positions_angstrom": [[1.334, 7.132, 12.885], [7.251, 8.822, 10.556], [2.426, 8.227, 13.594], [6.634, 8.382, 7.602], [4.914, 3.941, 15.631], [3.826, 2.789, 8.917], [7.987, 10.114, 11.19], [9.465, 2.589, 8.37], [0.504, 2.255, 7.906], [9.961, 7.813, 15.45], [3.113, 4.518, 10.708], [0.215, 10.23, 7.863], [5.974, 8.557, 11.513], [9.564, 5.928, 6.182], [4.344, 0.003, 12.388], [0.152, 10.073, 6.228], [9.432, 5.186, 13.145], [8.102, 4.152, 10.97], [8.408, 1.641, 5.933], [4.251, 2.934, 7.377], [5.741, 6.997, 7.604], [8.145, 6.464, 17.045], [5.97, 5.375, 7.525], [7.142, 5.053, 6.461], [8.297, 7.569, 10.448], [5.689, 0.572, 6.195], [8.088, 7.968, 7.059], [10.138, 7.206, 8.493], [10.489, 1.867, 10.95], [2.365, 4.312, 16.516], [6.572, 4.51, 10.567], [8.391, 1.663, 7.568], [3.961, 3.15, 10.519], [6.766, 9.087, 9.044], [2.854, 0.858, 6.241], [1.548, 0.157, 5.569], [4.211, 0.313, 5.525], [1.204, 1.137, 10.103], [9.826, 7.187, 10.049], [5.223, 2.109, 13.684], [5.552, 3.264, 10.835], [8.151, 0.338, 13.811], [6.144, 5.728, 11.553], [4.683, 4.481, 7.078], [0.516, 8.474, 12.242], [5.052, 9.088, 12.715], [4.242, 5.331, 13.3], [9.295, 2.09, 9.881], [3.076, 2.492, 6.316], [5.919, 3.186, 14.648], [10.188, 5.752, 10.695], [6.43, 4.784, 8.961], [0.37, 8.28, 10.662], [9.149, 4.119, 7.973], [9.493, 4.618, 11.659], [2.651, 0.53, 7.851], [3.87, 7.996, 12.946], [9.586, 7.378, 6.959], [9.504, 0.503, 5.534], [8.792, 3.213, 5.534], [6.974, 1.133, 5.344], [3.334, 2.302, 11.877], [6.045, 9.573, 6.689], [3.914, 1.362, 13.154], [5.433, 1.809, 7.232], [8.686, 4.574, 6.479], [10.073, 0.868, 12.119], [8.892, 10.328, 12.524], [5.854, 5.636, 13.176], [1.196, 0.878, 8.485], [7.127, 2.435, 15.406], [10.424, 8.464, 6.062], [8.451, 2.802, 21.029], [3.173, 0.408, 18.785], [4.907, 2.704, 21.012], [8.644, 6.844, 18.978], [10.204, 1.338, 22.841], [3.235, 4.236, 20.603], [4.923, 7.987, 20.942], [10.293, 5.638, 19.056], [5.007, 1.445, 19.299], [10.151, 4.196, 20.501], [10.232, 9.392, 20.489], [6.691, 9.29, 20.503], [6.704, 5.117, 24.229], [1.485, 5.262, 20.826], [4.955, 9.069, 24.594], [5.332, 7.506, 16.991], [4.955, 7.701, 23.123], [2.304, 8.162, 15.157], [3.199, 3.866, 22.643], [6.703, 6.584, 22.835], [10.207, 3.866, 22.646], [10.203, 5.115, 24.232], [3.202, 1.337, 22.838], [8.418, 1.454, 19.381], [4.951, 3.819, 24.594], [1.456, 9.065, 24.595], [4.577, 10.045, 16.509], [10.203, 6.585, 22.839], [6.758, 7.757, 19.148], [1.456, 3.818, 24.606], [1.453, 1.008, 24.656], [8.453, 1.012, 24.655], [1.518, 0.02, 20.739], [8.45, 6.263, 24.653], [6.711, 3.864, 22.646], [4.955, 1.01, 24.648], [5.033, 5.325, 20.619], [4.954, 2.451, 23.122], [6.711, 9.114, 22.64], [1.355, 1.529, 19.3], [1.453, 7.7, 23.12], [1.452, 6.262, 24.653], [8.454, 7.702, 23.121], [1.521, 6.684, 19.304], [4.435, 2.008, 17.164], [3.214, 8.048, 18.993], [1.51, 2.735, 20.958], [1.404, 7.986, 20.934], [10.204, 10.362, 24.226], [3.212, 9.385, 20.499], [8.434, 10.45, 20.803], [8.557, 1.477, 17.411], [3.205, 6.586, 22.839], [6.706, 10.365, 24.225], [10.206, 9.114, 22.639], [3.147, 5.49, 18.879], [6.62, 4.066, 20.565], [8.661, 7.944, 20.85], [1.453, 2.453, 23.13], [8.456, 2.455, 23.128], [3.203, 10.362, 24.225], [8.459, 3.82, 24.604], [8.18, 5.258, 20.204], [1.556, 3.553, 14.085], [3.202, 5.114, 24.23], [6.707, 1.336, 22.835], [4.902, 10.498, 20.738], [4.955, 6.262, 24.656], [8.457, 9.068, 24.596], [4.894, 6.818, 18.985], [3.203, 9.114, 22.638], [10.017, 4.535, 15.983], [10.218, 0.359, 19.088], [8.385, 1.088, 15.653], [9.581, 8.865, 12.84], [0.825, 3.294, 15.782], [6.662, 4.291, 13.716], [1.668, 9.475, 12.819], [5.762, 9.243, 14.141], [3.352, 2.997, 19.024], [6.662, 2.723, 19.107], [0.16, 3.394, 11.556], [10.203, 2.844, 19.095], [6.66, 0.206, 19.006], [1.636, 9.955, 16.826], [7.559, 9.805, 16.251], [8.582, 6.022, 15.104], [5.423, 5.034, 18.039], [2.298, 4.839, 12.616], [4.021, 3.989, 17.349], [10.365, 8.192, 18.629], [10.11, 1.795, 15.274], [3.042, 0.705, 16.533], [1.637, 1.965, 17.115], [6.605, 6.751, 14.081], [1.513, 6.697, 17.234], [5.934, 8.917, 15.991], [0.867, 8.212, 16.552], [3.067, 1.056, 14.575]]}, "structure_after_r2SCAN": {"cell_angstrom": [10.5, 10.5, 30.0], "elements": "O Si Si Si O O O Si O O O O O O O Si O O Si Si O O Si O O Si O O Si O Si O Si O Si O O O Si O O O O O Si Si O O O Si O O O O Si O O Si O O O O O Si O Si O Si Si Si O O O O O Hf O Hf O O Hf Hf Hf Hf Hf O O O Hf O O O O Hf O Hf O O O O O O O O O O O O O Hf O Hf Hf O Hf Hf O O O O Hf Hf O O O Hf O O Hf O Hf Hf Hf O O O Hf O O O O Hf O O O Ta O Ta O O O O O O O O O O Ce O Ce Ta O O Ta O O O Ta Ta O", "tags": "111010100110101011000100100011101000011111101111011010101000010100111010111121111111212121222221221212221222122122211111211122211122221122122121111111111111111111111111111", "positions_angstrom": [[1.345, 6.968, 12.767], [7.319, 8.737, 10.496], [2.514, 7.996, 13.448], [6.634, 8.382, 7.602], [4.999, 3.596, 15.443], [3.826, 2.789, 8.917], [8.127, 10.007, 11.05], [9.465, 2.589, 8.37], [0.504, 2.255, 7.906], [10.241, 7.333, 15.336], [3.157, 4.496, 10.764], [0.215, 10.23, 7.863], [6.038, 8.446, 11.4], [9.564, 5.928, 6.182], [4.374, -0.046, 12.113], [0.152, 10.073, 6.228], [9.6, 5.058, 13.095], [8.154, 4.154, 10.94], [8.408, 1.641, 5.933], [4.251, 2.934, 7.377], [5.741, 6.997, 7.604], [8.388, 6.078, 16.995], [5.97, 5.375, 7.525], [7.142, 5.053, 6.461], [8.305, 7.443, 10.401], [5.689, 0.572, 6.195], [8.088, 7.968, 7.059], [10.138, 7.206, 8.493], [10.51, 1.804, 10.93], [2.517, 3.892, 16.37], [6.615, 4.526, 10.574], [8.391, 1.663, 7.568], [4.017, 3.139, 10.514], [6.766, 9.087, 9.044], [2.854, 0.858, 6.241], [1.548, 0.157, 5.569], [4.211, 0.313, 5.525], [1.235, 1.103, 10.096], [9.859, 7.145, 10.044], [5.516, 1.955, 13.439], [5.605, 3.276, 10.814], [8.028, 0.285, 13.605], [6.22, 5.698, 11.641], [4.683, 4.481, 7.078], [0.509, 8.367, 12.293], [5.015, 9.019, 12.478], [4.304, 5.272, 13.373], [9.309, 2.055, 9.874], [3.076, 2.492, 6.316], [6.141, 2.975, 14.518], [10.258, 5.7, 10.634], [6.43, 4.784, 8.961], [0.342, 8.265, 10.698], [9.149, 4.119, 7.973], [9.584, 4.56, 11.579], [2.651, 0.53, 7.851], [3.85, 7.886, 12.575], [9.586, 7.378, 6.959], [9.504, 0.503, 5.534], [8.792, 3.213, 5.534], [6.974, 1.133, 5.344], [3.443, 2.293, 11.88], [6.045, 9.573, 6.689], [4.113, 1.252, 13.055], [5.433, 1.809, 7.232], [8.686, 4.574, 6.479], [10.112, 0.801, 12.097], [8.918, 10.252, 12.435], [5.901, 5.582, 13.256], [1.196, 0.878, 8.485], [7.385, 2.306, 15.297], [10.424, 8.464, 6.062], [8.797, 2.432, 20.86], [3.509, 0.005, 18.564], [5.231, 2.35, 20.84], [8.972, 6.485, 18.934], [10.535, 0.988, 22.678], [3.561, 3.866, 20.446], [5.234, 7.634, 20.781], [10.61, 5.265, 18.927], [5.343, 1.083, 19.139], [10.496, 3.796, 20.341], [10.571, 9.045, 20.337], [6.983, 8.923, 20.349], [7.035, 4.767, 24.067], [1.83, 4.909, 20.676], [5.286, 8.719, 24.431], [5.591, 7.174, 16.874], [5.286, 7.351, 22.961], [2.574, 7.682, 14.975], [3.53, 3.516, 22.481], [7.034, 6.235, 22.672], [10.538, 3.516, 22.484], [10.534, 4.765, 24.07], [3.532, 0.987, 22.676], [8.736, 1.068, 19.232], [5.282, 3.47, 24.431], [1.787, 8.716, 24.433], [4.841, 9.575, 16.231], [10.534, 6.235, 22.676], [7.075, 7.344, 19.048], [1.787, 3.469, 24.443], [1.784, 0.658, 24.493], [8.784, 0.662, 24.492], [1.858, -0.329, 20.553], [8.781, 5.914, 24.49], [7.042, 3.514, 22.484], [5.286, 0.66, 24.485], [5.365, 4.951, 20.41], [5.285, 2.101, 22.96], [7.042, 8.764, 22.478], [1.665, 1.167, 19.121], [1.784, 7.35, 22.958], [1.783, 5.912, 24.49], [8.785, 7.352, 22.959], [1.84, 6.308, 19.158], [4.768, 1.658, 17.032], [3.527, 7.647, 18.852], [1.79, 2.389, 20.784], [1.725, 7.636, 20.776], [10.535, 10.012, 24.064], [3.537, 9.005, 20.343], [8.75, 10.077, 20.642], [8.695, 0.989, 17.248], [3.536, 6.236, 22.676], [7.037, 10.016, 24.063], [10.537, 8.765, 22.477], [3.444, 5.077, 18.684], [6.946, 3.694, 20.417], [9.01, 7.582, 20.708], [1.784, 2.103, 22.967], [8.787, 2.105, 22.965], [3.534, 10.012, 24.062], [8.79, 3.47, 24.442], [8.506, 4.89, 20.095], [1.656, 3.166, 13.956], [3.534, 4.765, 24.068], [7.038, 0.987, 22.673], [5.196, 10.149, 20.579], [5.286, 5.912, 24.493], [8.788, 8.719, 24.434], [5.212, 6.447, 18.791], [3.534, 8.764, 22.476], [10.197, 4.008, 15.943], [10.528, -0.009, 18.918], [8.49, 0.764, 15.476], [9.585, 8.81, 12.886], [1.04, 2.794, 15.706], [6.801, 4.277, 13.756], [1.673, 9.314, 12.928], [5.671, 9.153, 13.909], [3.611, 2.59, 18.882], [6.995, 2.353, 18.958], [0.234, 3.336, 11.489], [10.512, 2.476, 18.888], [6.956, -0.179, 18.867], [1.955, 9.541, 16.601], [7.734, 9.347, 15.864], [8.847, 5.564, 15.132], [5.681, 4.619, 17.824], [2.371, 4.648, 12.696], [4.22, 3.618, 17.209], [10.69, 7.826, 18.471], [10.251, 1.331, 15.122], [3.434, 0.256, 16.443], [1.871, 1.519, 16.982], [6.554, 6.73, 14.244], [1.839, 6.311, 17.091], [6.189, 8.349, 15.567], [1.156, 7.811, 16.42], [3.376, 0.877, 14.49]]}, "run_times": ["melt and quench of 2 cells with the learned potential PET-MAD, 64 runs (171 atoms): 2,213 to 5,624 s each on 4 vCPUs (AMD EPYC, Intel Xeon).", "r²SCAN relaxation, 128 runs (171 atoms): 453 to 12,162 s each on 16 vCPUs (AMD EPYC, Intel Xeon).", "HSE06 single point, 4 runs (171 atoms): 829 to 1,451 s each on 16 vCPUs (Intel Xeon)."]}